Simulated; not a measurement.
{"formula": "AcInPuO6", "space_group": "P-31c", "property": "band gap", "method": {"name": "HSE06, without phonons or spin–orbit coupling", "program": "dft", "known_error": "We have no test on such magnets, and in our tests on four magnetic dioxides of actinides HSE06 missed the measured gap by 0.3 eV on average."}, "notes": ["The least direct gap is taken within one spin.", "HSE06's band edges were sought on its k-mesh, at points where the ground state's bands lie at or near their edges, and where its own levels pointed to a narrower gap. So a place that symmetry doesn't fix is usually taken from those bands, and is only rough.", "HSE06 with spin–orbit coupling isn't set up here for magnets.", "Spin–orbit coupling, which is left out, splits a partly filled f shell, and may change this gap markedly.", "Coordinates of k are in the reciprocal axes of the conventional cell.", "The remaining notes are on the crystal's structure and ground state.", "A partly filled 5f shell has several states in r²SCAN, and a calculation can end in one that is up to 0.1 eV per atom above the lowest, with another gap and another ranking of the magnetic orders.", "r²SCAN puts the filled 5f levels of plutonium too high and the empty ones too low, so the real gap may be much wider than r²SCAN's, as it was by 1.5 to 2 eV in our tests of three dioxides.", "The ground state's two gaps alone don't show whether spin–orbit coupling has inverted the bands.", "r²SCAN can choose the wrong magnetic order, or give one to a crystal that really has none."], "caution": "The crystal's structure or ground state is in some doubt; see the notes after the results.", "structure": {"cell": {"a": 5.555, "c": 10.821}, "sites": [["In", "2c", "1/3", "2/3", 0.25], ["Ac", "2b", 0, 0, 0], ["Pu", "2d", "2/3", "1/3", 0.25], ["O", "12i", 0.015, 0.3697, 0.6424]], "relaxed_in": "r²SCAN", "starting_structure": "a calculated one from the Alexandria database"}, "values": {"band_gap_eV": 2.7, "gap_type": "indirect, but nearly direct", "valence_top_at": "M", "conduction_bottom_at": "near k = (0.33, 0.3, 0.13)", "least_direct_gap_eV": 2.71, "least_direct_gap_at": "near k = (0.4, 0.2, 0)", "band_gap_with_spin_orbit_eV": null}, "ground_state": {"method": "r²SCAN", "program": "dft", "energy_above_hull_meV_per_atom": 85, "band_gap_eV": 0.87, "band_gap_with_spin_orbit_eV": 0.07, "magnetic_order": "ferromagnetic", "kind_of_order_is_decided_in_this_method": false}, "notes_on_the_results": {"notes": ["Both edges belong to the majority spin.", "The remaining notes are on the crystal's structure and ground state.", "The ground state's moments on plutonium are the spins alone, without the orbital moments that spin–orbit coupling brings. The real moments on plutonium, and their order, may be quite different, or they may vanish.", "The magnetic order is undecided, since the lowest states are too close to rank with confidence."]}, "run_times": {"this_property": ["HSE06 single point with band energies, 2 runs (18 atoms, 32 k-points, bands at 2 k-points, spin-polarised): 2.4 to 12 min each on 32 vCPUs (Intel Xeon).", "PBEsol+U single point, 2 runs (18 atoms, 12 k-points, spin-polarised): 14 to 18 s each on 4 vCPUs (Intel Xeon).", "PBEsol+U search for the lowest filling of the orbitals (18 atoms, 12 k-points, spin-polarised, light settings): 3.8 min on 4 vCPUs (Intel Xeon).", "Together these used 7.9 vCPU-hours."]}}